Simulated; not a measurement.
{"formula": "GdPtP", "space_group": "P-6m2", "property": "vacancy", "of": {"defect": "Pt vacancy", "charge": 0}, "method": {"name": "r²SCAN supercell, relaxed in a fixed cell", "program": "dft", "known_error": "In 25 pure metals the vacancy's energy was 0.3 eV from the measured one on average and up to 1.1 eV off; no alloy or metallic compound was checked, and of magnetic compounds only two oxides, whose O vacancies were 0.3 and 0.9 eV too high."}, "notes": ["It is in a ferromagnetic supercell of 48 atoms that repeats every 10.7 Å.", "In the compound the chemical potential of Pt is at most its element's, and wherever it is lower, the vacancy costs less by as much.", "The values leave out spin–orbit coupling.", "The remaining notes are on the crystal's structure and ground state.", "r²SCAN can choose the wrong magnetic order in a metal."], "structure": {"cell": {"a": 4.125, "c": 3.955}, "sites": [["Gd", "1a", 0, 0, 0], ["Pt", "1d", "1/3", "2/3", 0.5], ["P", "1f", "2/3", "1/3", 0.5]], "relaxed_in": "r²SCAN", "starting_structure": "a calculated one from the Materials Project"}, "values": {"formation_energy_with_its_atom_put_in_its_element_eV": 1.83, "the_same_with_no_atom_moved_eV": 1.92, "element_as": "fcc Pt (space group Fm-3m)", "change_of_net_moment_muB": -0.1}, "ground_state": {"method": "r²SCAN", "program": "dft", "energy_above_hull_meV_per_atom": 0, "magnetic_order": "ferromagnetic"}, "notes_on_the_results": {"notes": ["Relaxing moves the nearest atoms: 3 P by 0.05 Å inwards.", "A learned potential (PET-OMat) gave DFT its first guess, and found no other low minimum by pushing the atoms around this vacancy."]}, "run_times": {"this_property": ["The learned potential PET-OMat, relaxations of a supercell with a vacancy (47 atoms, 1 defect position): 22 s on 16 vCPUs (AMD EPYC).", "r²SCAN relaxation in a fixed cell, 2 runs (16 k-points, spin-polarised, 4 steps): 52 s (47 atoms) and 77 s (48 atoms) on 16 vCPUs (AMD EPYC).", "r²SCAN single point, 2 runs (3 atoms, spin-polarised): 11 s (256 k-points) and 45 s (3,072 k-points) on 4 vCPUs (AMD EPYC).", "r²SCAN single point, 2 runs (47 atoms, spin-polarised): 39 s (16 k-points) and 4.7 min (192 k-points) on 16 vCPUs (AMD EPYC).", "Together these used 2.2 vCPU-hours.", "Its runs, timed or not, include those on the perfect crystal, but not any shared ones behind its element's energy."]}}